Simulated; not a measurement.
{"formula": "CaLa2Se4", "space_group": "I-42d", "property": "surface energy and band edges", "of": {"face": "(0 0 1)", "termination": "half a plane of La, with 2 Se at 0.66 Å beneath it as cut"}, "method": {"name": "r²SCAN+rVV10 on a slab, with HSE06 for the band edges that are marked so", "program": "dft", "known_error": "In our tests on ten faces, ionisation energies were on average 0.4 eV off in HSE06 and 0.8 in r²SCAN, and up to 1.1 and 1.7 too low (MgO), and seven faces' affinities 0.3 and 0.4 eV off on average, and up to 0.9 and 1.2; the surface energy is untested."}, "notes": ["The band edges are the crystal's own, and leave out the face's states in the gap.", "The cut leaves half of one plane on each side, and a face that ends in a whole plane can have very different values.", "The cut breaks 14.9 La–Se (3.01 to 3.26 Å) and 5.0 Ca–Se (3.25 Å) bonds per nm², for the two new faces together.", "The slab is bare and stoichiometric. A learned potential (PET-OMat) chose its cut and starting positions, from which r²SCAN+rVV10 relaxed it, with its middle held. A reconstruction may have been missed.", "The remaining notes are on the crystal's structure and ground state.", "The gap in r²SCAN+rVV10 is typically 20 to 30% too narrow, by our tests."], "caution": "Some of these results are doubtful; see the notes after them.", "structure": {"cell": {"a": 8.986, "c": 9.066}, "sites": [["Ca", "4a", 0, 0, 0], ["La", "8d", 0.3713, 0.25, 0.125], ["Se", "16e", 0.073, 0.18, 0.3025]], "relaxed_in": "r²SCAN+rVV10", "starting_structure": "a calculated one, made by putting other elements into a structure from the Materials Project or the Crystallography Open Database and relaxing it with the learned potential PET-OMat", "slab": {"atoms": 70, "thickness_A": 22.7, "surface_cell": {"a": 8.99, "b": 8.99, "gamma": 90.0}}}, "values": {"surface_energy_J_per_m2": 0.91, "ionisation_energy_eV": 4.78, "electron_affinity_eV": 2.63, "ionisation_energy_hse06_eV": 5.02, "electron_affinity_hse06_eV": 2.44, "gap_at_face_eV": 1.96, "filled_surface_states_above_valence_top_eV": 0.19, "tensile_surface_stress_averaged_over_directions_N_per_m": 0.7, "outer_atoms_move_out_from_slab_middle_A": {"La": -0.29}}, "ground_state": {"method": "r²SCAN+rVV10", "program": "dft", "energy_above_hull_meV_per_atom": 6, "magnetic_order": "none"}, "notes_on_the_results": {"notes": ["Another cut of this face gives 0.84 J/m², as the mean of its two sides.", "Another cut of this face, which the learned potential puts about as low or lower, wasn't calculated to the end or failed a check."]}, "run_times": {"this_property": ["The learned potential PET-OMat, first guess at the structure, which DFT may not use (14 atoms): 9 s on 4 vCPUs (Intel Xeon).", "The learned potential PET-OMat, screening and relaxations of candidate slabs, 4 runs (at most 128 atoms): from 47 s (1 face) to 3.8 min (12 faces) on 16 vCPUs (Intel Xeon), summing to 6.7 min.", "r²SCAN+rVV10 single point, 33 runs: from 12 s (42 atoms, 4 k-points, cell with vacuum) to 10 min (84 atoms, 28 k-points, cell with vacuum) on 16 vCPUs, summing to 55 min.", "r²SCAN+rVV10 single point, 4 runs (14 atoms): from 22 s (54 k-points) to 48 s (42 k-points) on 4 vCPUs (Intel Xeon), summing to 2.1 min.", "r²SCAN+rVV10 single point (140 atoms, 28 k-points, cell with vacuum): 19 min on 32 vCPUs (Intel Xeon).", "r²SCAN+rVV10 relaxation in a fixed cell, 10 runs (cell with vacuum): from 27 s (42 atoms, 4 k-points, 5 steps) to 2.2 min (140 atoms, 2 k-points, 6 steps) on 16 vCPUs, summing to 10 min.", "r²SCAN+rVV10 single point with band energies, 5 runs (cell with vacuum): from 2.2 min (70 atoms, 9 k-points, bands at 14 k-points) to 13 min (140 atoms, 6 k-points, bands at 17 k-points) on 16 vCPUs (AMD EPYC), summing to 25 min.", "r²SCAN+rVV10 single point with band energies (14 atoms, 3×3×3 k-mesh, bands at 1 k-point): 18 s on 4 vCPUs (Intel Xeon).", "HSE06 single point with band energies (14 atoms, 3×3×3 k-mesh, bands at 1 k-point): 22 s on 16 vCPUs (Intel Xeon).", "HSE06 single point, 5 runs (cell with vacuum): from 86 s (42 atoms, 4 k-points) to 5.0 min (84 atoms, 2 k-points) on 16 vCPUs (AMD EPYC), summing to 12 min.", "Together these used 39 vCPU-hours.", "These runs were for 9 cuts of its faces together."]}}